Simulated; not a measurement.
{"formula": "CdIn2Se4", "space_group": "Fd-3m", "property": "band gap", "method": {"name": "HSE06, without phonons or spin–orbit coupling, but for the values that name the coupling", "program": "dft", "known_error": "In our tests on 150 semiconductors to which it gave 1 to 4 eV, HSE06 missed the measured gap by 0.3 eV on average, and was up to about 1 eV too narrow in ionic ones."}, "notes": ["HSE06's band edges were sought on its k-mesh, at points where the ground state's bands lie at or near their edges, and where its own levels pointed to a narrower gap. So a place that symmetry doesn't fix is usually taken from those bands, and is only rough.", "Coordinates of k are in the reciprocal axes of the conventional cell."], "values": {"band_gap_eV": 1.14, "gap_type": "indirect", "valence_top_at": "near k = (0.57, 0.57, 0)", "conduction_bottom_at": "Γ", "least_direct_gap_eV": 1.28, "least_direct_gap_at": "Γ", "band_gap_with_spin_orbit_eV": 1.09}, "measured": ["Measured on CdIn2Se4 (P-42m): band gap 1.55 eV (photocurrent spectral response in a photoelectrochemical cell).", "Measured on CdIn2Se4 (α, P-42m): band gap 1.55 eV (indirect, photoconductivity).", "Measured on CdIn2Se4 (α, P-42m): band gap 1.51 eV (indirect, absorption edge).", "Measured on CdIn2Se4 (α, P-42m): smallest direct gap 1.73 eV (absorption edge).", "Measured on CdIn2Se4 (α, P-42m): smallest direct gap 1.65 eV (thermoreflectance).", "Measured on CdIn2Se4 (pseudocubic, P-42m): smallest direct gap 1.72 eV (300 K, optical)."], "structure": {"origin_choice": 2, "cell": {"a": 11.384}, "sites": [["Cd", "8a", 0.125, 0.125, 0.125], ["In", "16d", 0.5, 0.5, 0.5], ["Se", "32e", 0.259, 0.259, 0.259]], "relaxed_in": "r²SCAN+rVV10", "starting_structure": "a calculated one from the Materials Project"}, "ground_state": {"method": "r²SCAN+rVV10", "program": "dft", "energy_above_hull_meV_per_atom": 0, "band_gap_eV": 0.79, "magnetic_order": "none"}, "notes_on_the_results": {"notes": ["The gap with spin–orbit coupling is HSE06's, less the 0.05 eV that the coupling takes from the gap in r²SCAN on this structure."]}, "run_times": {"this_property": ["HSE06 single point with band energies (14 atoms, 4×4×4 k-mesh, bands at 1 k-point): 35 s on 16 vCPUs (Intel Xeon).", "r²SCAN single point, 2 runs (14 atoms): 9 s (3×3×3 k-mesh) and 21 s (5×5×5 k-mesh) on 4 vCPUs (Intel Xeon).", "r²SCAN single point with band energies, 2 runs (14 atoms, 4×4×4 k-mesh): 17 s (bands at 9 k-points) and 37 s (bands at 33 k-points) on 4 vCPUs (Intel Xeon).", "r²SCAN+SOC single point with band energies (14 atoms, 4×4×4 k-mesh, with a search for the band edges over many further k-points): 22 s on 16 vCPUs (Intel Xeon).", "Together these used 21 vCPU-minutes.", "Of these, the runs added for a study of the band edges with spin–orbit coupling (methods run: r²SCAN, r²SCAN+SOC) used 11 vCPU-minutes.", "A calculation may also rest on runs that weren't added for it."]}}